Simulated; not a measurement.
{"formula": "WO3", "space_group": "R-3c", "property": "relaxed structure and formation energy", "method": {"name": "r²SCAN", "program": "our DFT code", "known_error": "On oxides and halides in our tests, it missed measured formation enthalpies by 0.07 eV per atom and volumes by 1% on average. Its competing phases and elements may have used any of our builds. Put on one zero, their energies agreed within 0.13 meV per atom in nine of ten, but about one magnetic run in fifty ended in another state."}, "notes": ["The values with spin–orbit coupling rest on a further run, with no atom moved. All the others leave it out. In our tests on six compounds, our DFT code and VASP differed by 0.01 eV per atom on average in the coupling's effect on the formation energy.", "The hull is built from a list of measured and predicted phases of these elements, in the same method. Most of those were relaxed by a learned potential and then loosely by DFT, which in a few left the potential's cell as it was.", "In our tests the cohesive energies of 22 transition metals missed by 0.4 eV per atom on average, and a compound carries its elements' errors in proportion.", "The formation energy is relative to bcc W and O₂ molecules.", "The gap in r²SCAN is typically 20 to 30% too narrow, by our tests.", "With spin–orbit coupling a gap in r²SCAN is usually too narrow, so it needn't be nearer the real one than the gap without."], "values": {"formation_energy_eV_per_atom": -2.273, "energy_above_hull_meV_per_atom": 40, "cohesive_energy_eV_per_atom": 6.4, "band_gap_eV": 1.35, "gap_is_direct": true, "least_direct_gap_eV": 1.35, "density_g_per_cm3": 7.37, "volume_Å3_per_atom": 13.06, "magnetic_order": "none", "formation_energy_with_spin_orbit_eV_per_atom": -2.258, "band_gap_with_spin_orbit_eV": 1.23, "least_direct_gap_with_spin_orbit_eV": 1.27, "dimensions_of_bonding": 3, "is_polar": false, "nearest_neighbours_Å": {"W–O": 1.9}, "neighbours": {"W": "6 O at 1.90 Å [WO₆ octahedron]", "O": "2 W at 1.90 Å (159° apart)"}, "shortest_distances_of_other_pairs_Å": {"W–W": 3.74}, "lowest_mixture_of_other_formulas": [{"formula": "W25O73", "space_group": "P2/c", "share_of_atoms": 0.98, "formation_energy_eV_per_atom": -2.31, "structure_is_from": "the Materials Project"}, {"formula": "O2", "space_group": "C2/m", "share_of_atoms": 0.02, "formation_energy_eV_per_atom": -0.028, "structure_is_from": "the Materials Project"}], "energy_above_that_mixture_meV_per_atom": -8}, "measured": ["Measured on WO3 (phase not stated): band gap 2.8 eV (orthorhombic).", "Measured on WO3 (P21/c): band gap 2.6 eV.", "Measured on WO3 (monoclinic): band gap 2.6 eV (approximate value).", "Measured on WO3 (P21/c): cohesive energy 2439.8 kJ/mol (atomisation enthalpy at 298 K).", "Measured on WO3 (P21/c): cohesive energy 2439.8 kJ/mol, or 6.3217 eV per atom (enthalpy of atomisation at 298.15 K).", "Measured on WO3 (P21/c): cohesive energy 2439.8 kJ/mol (standard enthalpy of atomisation at 298 K).", "Measured on WO3 (P21/c): density 7.16 g/cm³ (crystalline, approximate).", "Measured on WO3 (P21/c): density 7.16 g/cm³ (specific gravity).", "Measured on WO3 (P21/c): density 7.16 g/cm³.", "Measured on WO3 (yellow, P21/c): formation enthalpy -200.8 kcal/mol (298 K).", "Measured on WO3 (P21/c): formation enthalpy -842.9 kJ/mol.", "Measured on WO3 (monoclinic, P21/c): formation enthalpy -842.7 kJ/mol (298 K).", "Measured on WO3 (P21/c): smallest direct gap 3.5 eV (direct optical gap, photoelectrochemical).", "Measured on WO3 (P21/c): volume 13.22 Å³/atom (diffraction).", "Measured on WO3 (P21/c): volume 13.24 Å³/atom (diffraction)."], "structure": {"cell": {"a": 5.245, "c": 13.153}, "sites": [["W", "6b", 0, 0, 0], ["O", "18e", 0.4353, 0, 0.25]], "relaxed_in": "r²SCAN", "before_relaxation": {"source": "a calculated one from the Open Quantum Materials Database", "space_group": "R-3c", "cell": {"a": 4.998, "c": 13.258}, "sites": [["W", "6b", 0, 0, 0], ["O", "18e", 0.3833, 0, 0.25]]}}, "notes_on_the_results": {"notes": ["DFT reaches this structure both by itself and after a learned potential has taken the relaxation's first steps. No distortion of lower symmetry was looked for, except any that an order of spins or orbitals brings, so the crystal may be unstable against one.", "Through its 6 O, W shares corners with 6 W (W–O–W 159°).", "The crystal lies 40 meV per atom above another structure of this formula, a measured one (COD 2106293) in space group P-1. That structure has a formation energy of −2.313 eV per atom and 13.4 Å³ per atom, and is listed with 32 atoms in its primitive cell. On its own mesh of k-points, that structure's gap is 2.1 eV in r²SCAN.", "No moments survive from a start with parallel spins.", "The band gap is direct, at the zone-boundary point k = (0, 0.5, 1). Here k is in the reciprocal axes of the conventional cell."]}, "run_times": {"relaxation_and_ground_state": ["The learned potential PET-MAD, first guess at the structure, which DFT may not use (8 atoms): 18 s on 4 vCPUs (AMD EPYC).", "Our DFT code, r²SCAN single point, 4 runs (8 atoms): from 4 s (4×4×4 k-mesh) to 7 s (108 k-points, spin-polarised) on 4 vCPUs (AMD EPYC), summing to 23 s.", "Our DFT code, r²SCAN relaxation, 2 runs (8 atoms): 6 s (4×4×4 k-mesh, 5 steps) and 7 s (108 k-points, 6 steps) on 4 vCPUs (AMD EPYC).", "Our DFT code, r²SCAN single point with band energies, 2 runs (8 atoms, 108 k-points): 5 s (bands at 10 k-points) and 7 s (bands at 66 k-points) on 4 vCPUs (AMD EPYC).", "Our DFT code, r²SCAN+SOC single point with band energies (8 atoms, 4×4×4 k-mesh, bands at 8 k-points): 7 s on 4 vCPUs (AMD EPYC).", "Our DFT code, r²SCAN+SOC single point with band energies (8 atoms, 4×4×4 k-mesh, with a search for the band edges over many further k-points): 6 s on 16 vCPUs (AMD EPYC).", "Together these used 6.5 vCPU-minutes."]}}